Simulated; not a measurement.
{"formula": "La2Al3Sn", "space_group": "Pmm2", "property": "Bader charges", "method": {"name": "r²SCAN, with Bader's analysis of the density", "program": "our DFT code", "known_error": "In our tests on over 100 crystals, our DFT code's and VASP's mean charges of an element differed by 0.01 e in the median, and by about 0.3 e at most, in perchlorates, where our DFT code's match a calculation with all the electrons."}, "notes": ["Sites are numbered by element in the order of the structure's list, and are given only where an element's atoms differ by 0.05 e or more.", "A Bader charge is not an oxidation state: in a salt it's usually smaller, and in an alloy it also counts how the atoms share the space.", "Our own script averages the atoms' charges, and gives any maximum of the density on a bond between two like atoms of a non-metal or metalloid to those atoms.", "Electrons between the atoms, as in an electride, count as an atom's unless the density has a maximum there.", "The values leave out spin–orbit coupling."], "structure": {"cell": {"a": 4.492, "b": 4.499, "c": 7.803}, "sites": [["La", "1a", 0, 0, 0], ["La", "1b", 0, 0.5, 0.4942], ["Al", "1c", 0.5, 0, 0.3263], ["Al", "1c", 0.5, 0, 0.6517], ["Al", "1d", 0.5, 0.5, 0.1744], ["Sn", "1d", 0.5, 0.5, 0.8332]], "relaxed_in": "r²SCAN", "starting_structure": "a calculated one from the Materials Project"}, "values": {"mean_charges_e": {"La": 1.37, "Al": -0.24, "Sn": -2.02}, "charges_of_unlike_sites_e": {"Al1": 0.18, "Al2": -0.12, "Al3": -0.79}, "mean_basin_volumes_Å3": {"La": 25.2, "Al": 23.0, "Sn": 38.2}}, "ground_state": {"method": "r²SCAN", "program": "our DFT code", "energy_above_hull_meV_per_atom": 0, "magnetic_order": "none"}, "run_times": {"this_property": ["Our DFT code, r²SCAN single point with Bader charges (6 atoms, 630 k-points): 30 s on 4 vCPUs (AMD EPYC)."]}}